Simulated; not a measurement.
{"formula": "KHF2", "space_group": "I4/mcm", "property": "the electronic and static permittivities, Born charges and optical vibrations at Γ", "method": {"name": "the dielectric response, starting from the crystal as relaxed in r²SCANh", "program": "our DFT code", "run_in": "r²SCANh", "as_run": ["Our DFT code calculated the response to a field and the vibrations at Γ by perturbation theory in r²SCANh, for the relaxed crystal."], "by_quantity": ["birefringence: r²SCANh, of the electrons alone, at long wavelengths; in size", "refractive index: r²SCANh, of the electrons alone, at long wavelengths"], "in_general": "Perturbation theory gives the electronic permittivity and, except in most magnets, the Born charges. Where it can't take the ground state's functional, another stands in. Harmonic vibrations give the ions' part. Against measurements, r²SCAN's electronic permittivity was typically 5% off (HSE06's 2%), at worst 31% high or 66% low, and the top frequency 3%. Across 120 crystals, r²SCAN's static permittivity was typically 4% off below 20, and 21% above. Our DFT code gives the electrons' response and force constants. A repeat uses VASP. Our own scripts take slopes where runs give only forces or Berry phases, impose symmetry and sum rules, find the modes, and apply Gonze and Lee's formulas."}, "notes": ["Our DFT code calculated the response to a field and the vibrations at Γ by perturbation theory in r²SCANh, for the relaxed crystal."], "values": {"electronic_permittivity": 1.85, "static_permittivity": 6.2, "refractive_index": 1.361, "birefringence": 0.022, "lowest_optical_vibration_at_Γ_in_cm⁻¹": 101, "highest_vibration_at_Γ_without_the_longitudinal_shift_in_cm⁻¹": 1357, "highest_vibration_at_Γ_with_the_longitudinal_shift_in_cm⁻¹": 1694}, "structure": {"cell": {"a": 5.605, "c": 6.72}, "sites": [["K", "4a", 0, 0, 0.25], ["H", "4d", 0, 0.5, 0], ["F", "8h", 0.143, 0.643, 0]], "relaxed_in": "r²SCANh", "starting_structure": "a measured one from the Crystallography Open Database"}, "notes_on_the_results": {"notes": ["Electronic permittivity ε∞, with the ions held: 1.87 in the plane of a and b and 1.81 along c, with a mean of 1.85. Well below the gap and above the vibrations, the mean gives a refractive index of 1.361, and the birefringence is 0.022, with the lower index for a field along c.", "Born charges in e, as means over directions: K +1.15, H +0.93 (principal values +0.34, +0.39 and +2.06), F −1.04 (principal values −1.53, −0.84 and −0.76).", "Static permittivity, with the ions free and the cell held: 7.05 in the plane of a and b and 4.46 along c, with a mean of 6.19. Of the 4.33 that the ions add to the mean, 1.99 comes from the vibration at 138 cm⁻¹ (kinetic energy 68% F and 31% K), 0.86 from that at 164 cm⁻¹ (50% K and 49% F) and 0.62 from that at 188 cm⁻¹ (79% F and 19% K). The polar vibrations' mean frequency, weighted by what each adds and taken over inverse squares, is 168 cm⁻¹.", "Optical vibrations at Γ, without the longitudinal shift, in cm⁻¹: 101 (×2), 120, 138* (×2), 150, 155 (×2), 156, 164*, 188* (×2), 210, 650, 659, 1224* (×2), 1256*, 1308, 1357* (×2). Those marked * are infrared-active. The lowest one's kinetic energy is 53% K and 47% F, and the highest one's 98% H. With the field that a long polar wave brings, the highest frequency in any direction is 1694 cm⁻¹."]}, "run_times": {"this_calculation": ["Our DFT code, r²SCANh DFPT Γ-point phonons with their ground state (8 atoms, 5×5×5 k-mesh): 4.7 min on 16 vCPUs (AMD EPYC).", "Our DFT code, r²SCANh single point (8 atoms, 3×3×3 k-mesh): 5 s on 16 vCPUs (AMD EPYC).", "Our DFT code, r²SCANh DFPT permittivity and Born charges with their ground state (8 atoms, 3×3×3 k-mesh): 20 s on 16 vCPUs (AMD EPYC).", "Together these used 82 vCPU-minutes."]}}